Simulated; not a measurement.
{"title": "SiH₄(g) → SiH₃* + H*, at the two atoms of one dimer (bare Si and bare Ge) on Si₀.₇₅Ge₀.₂₅(001)-2×1, strained to the lattice of Si (−1.0%)", "sort": "dissociative adsorption", "process": "epitaxy on Si₀.₇₅Ge₀.₂₅ from the vapour, or its doping, pretreatment or contamination", "equation": "SiH₄(g) → SiH₃* + H*", "surface": "Si₀.₇₅Ge₀.₂₅(001)-2×1, strained to the lattice of Si (−1.0%): rows of dimers, eight to a cell. It is clean. The site is the two atoms of one dimer (Si and Ge), which are bare. In the equation, * marks a group on the surface.", "molecules": ["silane"], "series": [{"series": "dissociative adsorption, as the crystal changes (reaction: SiH₄(g) → SiH₃* + H*; face: (001)-2×1; cover of the other sites: none; strain: that of growth on Si; at the two atoms of one dimer (bare Si and bare Ge))", "what_changes": "the crystal", "here": "Si₀.₇₅Ge₀.₂₅"}, {"series": "dissociative adsorption, as the site's atoms change (reaction: SiH₄(g) → SiH₃* + H*; crystal: Si₀.₇₅Ge₀.₂₅; face: (001)-2×1; cover of the other sites: none; site: the two atoms of one dimer; strain: that of growth on Si)", "what_changes": "the site's atoms", "here": "at the two atoms of one dimer (bare Si and bare Ge)"}, {"series": "dissociative adsorption, as the reaction changes (crystal: Si₀.₇₅Ge₀.₂₅; face: (001)-2×1; cover of the other sites: none; strain: that of growth on Si; at the two atoms of one dimer (bare Si and bare Ge))", "what_changes": "the reaction", "here": "SiH₄(g) → SiH₃* + H*"}], "method": {"slab": "The slab has 7 atomic layers, and was built, before its strain, at the weighted mean of the r²SCAN+rVV10 lattice constants of Si and Ge. Its atoms are in one fixed random arrangement, apart from the site's, and other arrangements would give other values. Its lowest two layers are held, as is the underside's ending of H. The top's reconstruction and cover were chosen, and weren't tested against others. For this record DFT relaxed all but the 64 held atoms of the slab's 144 (Ge₂₈Si₈₄H₃₂), in a periodic cell of 15.37 by 15.37 Å at 90° (2.36 nm²) that is 25 Å high.", "dft": "Plane-wave PAW DFT in our DFT code, with a cutoff of 510 eV (around which the plane waves fade out), the single k-point (0.25, 0.25), Gaussian smearing of 0.02 eV and a dipole correction. Each gas is one molecule in a box, at the same cutoff. Structures were converged on r²SCAN+rVV10's own forces, to 0.03 eV/Å unless a doubt says otherwise, by our optimiser, in which a learned potential only chooses the next point. Each energy is then a single point with a search for lower electronic states, magnetic ones included. The values in HSE06-D3(BJ), rev-vdW-DF2 and RPBE are such single points on r²SCAN+rVV10's structures, and not those methods' own minima or saddles. RPBE has no dispersion term, so can put a state that dispersion binds, as it does a large adsorbed molecule, far too high.", "search": "Paths were searched with the potential PET-MAD (PET-MAD-S 1.6, learned from r²SCAN without spin), with D3(BJ) added. From 2 choices of reacting atoms it relaxed 197 poses with the bonds half made, tried to climb from 19 of them to saddles, and drove the bonds from 52 other starts, and found 2 paths, repeats included. The choices were of these sorts: SiH₃ goes to the Si atom and H to the Ge atom; SiH₃ goes to the Ge atom and H to the Si atom. Some of those tries were on this slab with its other bare atoms of group IV capped by H, since the potential can let them catch the fragments. A saddle from there was only a first guess on the bare slab. 2 of the lowest paths were then tried in DFT. The record gives one that runs downhill from the gas if there is one, and otherwise the lowest, preferring those without side reactions. Each saddle has a negative curvature in DFT, and was followed down on both sides. A lower path, or another reaction altogether, may exist. Any barrier between the gas and the path's start wasn't searched for in DFT.", "zero_point_terms": "They are harmonic, from the vibrations of 11 atoms at and around the reacting bonds, with all the others held. Each is for r²SCAN+rVV10's own states, and needn't suit a method whose value is between others.", "warnings": "The optimiser's points go through the program's interface for dynamics, which can warn of a trajectory's energy whenever the search jumps to an unrelated structure. A real change of electronic state at a given structure shows against its single point, and is then listed as a doubt."}, "known_errors": ["This sort of step missed our check against measurements. Against 3 measured activation energies of hydrides' and HCl's sticking on Si(001) and Ge(001), with zero-point terms added and the lowest of our mechanisms for each, r²SCAN+rVV10 was off by 0.33 eV on average (98% of their mean size), and too low in each. On the same structures the error was 0.26 eV (77%) in HSE06-D3(BJ), 0.21 eV (62%) in rev-vdW-DF2, 0.19 eV (57%) in RPBE. An apparent activation energy of sticking is only a rough measure of the saddle's energy from the gas.", "In 94 random steps of this kind, a second search with two to four times the tries found a path more than 0.1 eV lower, or one with no barrier, in 6, where barriers averaged 1.0 eV. Six slower ones hadn't ended, and neither search can find a mechanism that wasn't among its routes.", "On our structures, mostly of non-metals, VASP's single points repeated 133 of r²SCAN+rVV10's barriers to 0.008 eV on average (1% of their mean size), and 159 reaction energies to 0.012 eV (1%). A finer k-mesh moved such values by under 0.01 eV on average (under 1%), and by 0.17 eV at most.", "Energies are electronic ones, extrapolated to no smearing, with no zero-point, thermal or entropy terms and no spin–orbit coupling. They hold for this slab and coverage, and the slab's size wasn't varied for this case."], "reacting_bonds": {"site_and_mechanism": "SiH₃ goes to the Ge atom and H to the Si atom", "bonds_to_form": ["Si145–Ge12", "H146–Si11"], "bonds_to_break": ["Si145–H146"]}, "outcome": "One saddle was found on the path.", "values": [{"quantity": "barrier", "definition": "The energy of the saddle less that of the adsorbed complex. The path itself starts 0.04 eV above the latter, and no barrier between those two was calculated.", "eV": {"r²SCAN+rVV10": 0.4, "HSE06-D3(BJ)": 0.48, "rev-vdW-DF2": 0.48, "RPBE": 0.32}, "agreement": "The slab's 3 methods with dispersion span 0.08 eV, or 20% of r²SCAN+rVV10's value.", "zero_point_term_to_add_eV": {"r²SCAN+rVV10": -0.02}}, {"quantity": "saddle's energy from the gas", "definition": "The energy of the saddle less that of the reactants apart. It's negative where the saddle lies below the gas's level.", "eV": {"r²SCAN+rVV10": -0.05, "HSE06-D3(BJ)": -0.09, "rev-vdW-DF2": 0.1, "RPBE": 0.5}, "agreement": "The slab's 3 methods with dispersion disagree on the sign, and span 0.19 eV. RPBE, without dispersion, has the opposite sign to r²SCAN+rVV10.", "zero_point_term_to_add_eV": {"r²SCAN+rVV10": 0.02}}, {"quantity": "reverse barrier", "definition": "The energy of the saddle less that of the path's end.", "eV": {"r²SCAN+rVV10": 1.85, "HSE06-D3(BJ)": 1.87, "rev-vdW-DF2": 1.71, "RPBE": 1.73}, "agreement": "The slab's 3 methods with dispersion span 0.16 eV, or 9% of r²SCAN+rVV10's value.", "zero_point_term_to_add_eV": {"r²SCAN+rVV10": -0.03}}, {"quantity": "largest rise", "definition": "Each method's own largest rise from one state to a later one, between the reactants and the products, among the states that it calculated. In r²SCAN+rVV10 it's from the adsorbed complex to the saddle.", "eV": {"r²SCAN+rVV10": 0.4, "HSE06-D3(BJ)": 0.48, "rev-vdW-DF2": 0.48, "RPBE": 0.5}, "agreement": "The slab's 3 methods with dispersion span 0.08 eV, or 20% of r²SCAN+rVV10's value.", "zero_point_term_to_add_eV": {"r²SCAN+rVV10": -0.02}}, {"quantity": "adsorption energy", "definition": "The energy of the adsorbed complex less that of the reactants apart. It's negative where the gas binds, before it reacts. Only places near the reacting sites were searched.", "eV": {"r²SCAN+rVV10": -0.45, "HSE06-D3(BJ)": -0.57, "rev-vdW-DF2": -0.38, "RPBE": 0.17}, "agreement": "The slab's 3 methods with dispersion agree on the sign, and span 0.19 eV, or 42% of r²SCAN+rVV10's value. RPBE, without dispersion, has the opposite sign to r²SCAN+rVV10.", "zero_point_term_to_add_eV": {"r²SCAN+rVV10": 0.04}}, {"quantity": "reaction energy", "definition": "The energy of the path's end less that of the reactants apart. It's negative where the step releases energy. The product is the minimum in which this path ends, and may not be the lowest.", "eV": {"r²SCAN+rVV10": -1.91, "HSE06-D3(BJ)": -1.96, "rev-vdW-DF2": -1.6, "RPBE": -1.24}, "agreement": "The slab's 3 methods with dispersion agree on the sign, and span 0.36 eV, or 19% of r²SCAN+rVV10's value. RPBE, without dispersion, has the same sign as r²SCAN+rVV10.", "zero_point_term_to_add_eV": {"r²SCAN+rVV10": 0.05}}], "rate_constants": {"about": "log₁₀ of rates in s⁻¹ over one saddle at one site, by harmonic transition-state theory. Each takes its method's energies, and r²SCAN+rVV10's quantum vibrations of the atoms that the zero-point terms cover, with those under 50 cm⁻¹ raised to that. The spread is that of the methods with dispersion. It isn't the whole error, since tunnelling, other paths, anharmonic motion and the other atoms' entropy are left out. None is given where a barrier is too low for the theory, or from a molecule that the method binds by under 3kT. They haven't been checked against measurements, and aren't rates of growth or etching.", "tables": [{"of": "From the gas over the saddle. It's for a free site and an ideal gas at 1 Torr, and holds while adsorbed molecules mostly desorb again. None is given where they would mostly fill the site.", "rates": [{"celsius": 400, "log10_per_second": {"r²SCAN+rVV10": 2.8, "HSE06-D3(BJ)": 3.1, "rev-vdW-DF2": 1.7, "RPBE": -1.3}, "spread_in_decades": 1.4}, {"celsius": 600, "log10_per_second": {"r²SCAN+rVV10": 2.9, "HSE06-D3(BJ)": 3.1, "rev-vdW-DF2": 2.0, "RPBE": -0.2}, "spread_in_decades": 1.1}, {"celsius": 800, "log10_per_second": {"r²SCAN+rVV10": 3.0, "HSE06-D3(BJ)": 3.2, "rev-vdW-DF2": 2.3, "RPBE": 0.4}, "spread_in_decades": 0.9}, {"celsius": 1000, "log10_per_second": {"r²SCAN+rVV10": 3.1, "HSE06-D3(BJ)": 3.3, "rev-vdW-DF2": 2.5, "RPBE": 0.9}, "spread_in_decades": 0.8}]}, {"of": "From the adsorbed complex over the saddle. The molecule can desorb instead, so this doesn't rank gases by how readily they react.", "rates": [{"celsius": 400, "log10_per_second": {"r²SCAN+rVV10": 9.5, "HSE06-D3(BJ)": 8.9, "rev-vdW-DF2": 8.9, "RPBE": null}, "spread_in_decades": 0.6}, {"celsius": 600, "log10_per_second": {"r²SCAN+rVV10": 10.2, "HSE06-D3(BJ)": 9.7, "rev-vdW-DF2": 9.7, "RPBE": null}, "spread_in_decades": 0.5}, {"celsius": 800, "log10_per_second": {"r²SCAN+rVV10": 10.6, "HSE06-D3(BJ)": 10.2, "rev-vdW-DF2": 10.2, "RPBE": null}, "spread_in_decades": 0.4}, {"celsius": 1000, "log10_per_second": {"r²SCAN+rVV10": 10.9, "HSE06-D3(BJ)": 10.6, "rev-vdW-DF2": 10.6, "RPBE": null}, "spread_in_decades": 0.3}]}, {"of": "Backwards from the path's end over the saddle.", "rates": [{"celsius": 400, "log10_per_second": {"r²SCAN+rVV10": -1.0, "HSE06-D3(BJ)": -1.2, "rev-vdW-DF2": 0.1, "RPBE": -0.2}, "spread_in_decades": 1.3}, {"celsius": 600, "log10_per_second": {"r²SCAN+rVV10": 2.1, "HSE06-D3(BJ)": 2.0, "rev-vdW-DF2": 3.0, "RPBE": 2.8}, "spread_in_decades": 1.0}, {"celsius": 800, "log10_per_second": {"r²SCAN+rVV10": 4.1, "HSE06-D3(BJ)": 4.0, "rev-vdW-DF2": 4.8, "RPBE": 4.6}, "spread_in_decades": 0.8}, {"celsius": 1000, "log10_per_second": {"r²SCAN+rVV10": 5.4, "HSE06-D3(BJ)": 5.4, "rev-vdW-DF2": 6.0, "RPBE": 5.9}, "spread_in_decades": 0.6}]}]}, "notes": ["HSE06-D3(BJ)'s values are less sure, since the program warned of the surface before the step, the saddle, the path's end and the adsorbed complex (dispersion reference change)."], "states": {"about": "All of these are r²SCAN+rVV10's, unless a key names another method. An atom's number is its place in the cell, and a bonded neighbour is any atom within about 1.3 times the sum of the covalent radii, which at a saddle can be a mere contact. Energies count from the surface before the step, with any arriving gas far away. An imaginary wavenumber is from DFT's curvature along a direction that the optimiser's model gave, so its size is a lower limit. Stiff vibrations are the harmonic ones above 1300 cm⁻¹, of the atoms around the reacting bonds alone. Bader's charges are left out where their basins were doubtful, and on a slab with covalent bonds between like atoms, where their signs can mislead. Löwdin's are on another scale, and are too positive by the electrons that their orbitals miss, as their mean shows. A slab's gap and edges are those of the whole thin slab at its k-points, surface states and underside included, so they aren't the material's own. Those points omit Γ, so they can overstate even the slab's gap, and serve only to compare states. Where a molecule has no bound empty level, its LUMO is a state of its box. The dipole is the whole cell's, and is positive where its positive end is on top.", "in_order": [{"state": "the surface before the step", "is": "a minimum", "bonded_neighbours_Å": {"Si11": "Si27 2.32, Ge23 2.35, Ge12 2.43", "Ge12": "Si11 2.43, Si28 2.46, Si24 2.47"}, "loewdin_charges_e": {"Si11": 0.28, "Ge12": -0.16, "mean of all atoms": 0.04}, "gap_eV": {"r²SCAN+rVV10": 0.7, "HSE06-D3(BJ)": 1.08}, "band_edges_from_the_vacuum_eV": {"r²SCAN+rVV10": {"highest_filled": -5.33, "lowest_empty": -4.63}, "HSE06-D3(BJ)": {"highest_filled": -5.48, "lowest_empty": -4.4}}, "dipole_e_Å": -0.25}, {"state": "the arriving gas", "is": "a molecule of SiH₄", "lengths_Å": {"Si145–H146": 1.48}, "stiff_vibrations_per_cm": [2237, 2242, 2243, 2244], "bonded_neighbours_Å": {"Si145": "H148 1.48, H147 1.48, H146 1.48, H149 1.48", "H146": "Si145 1.48"}, "loewdin_charges_e": {"Si145": 0.56, "H146": -0.08, "mean of all atoms": 0.05}, "homo_lumo_gap_eV": {"r²SCAN+rVV10": 8.81, "HSE06-D3(BJ)": 9.0}}, {"state": "the adsorbed complex", "is": "a minimum off the path, the lowest that was found with the gas whole, which may lie at another site", "energy_eV": -0.45, "lengths_Å": {"Si145–H146": 1.57, "H146–Si11": 1.8, "Si145–Si11": 2.98}, "stiff_vibrations_per_cm": [1746, 2239, 2273, 2290], "bonded_neighbours_Å": {"Si11": "H146 1.80, Si27 2.34, Ge23 2.38, Ge12 2.48", "Si145": "H147 1.47, H148 1.47, H149 1.48, H146 1.57", "H146": "Si145 1.57, Si11 1.80"}, "loewdin_charges_e": {"Si11": 0.26, "Si145": 0.66, "H146": -0.07, "mean of all atoms": 0.04}, "gap_eV": {"r²SCAN+rVV10": 0.72, "HSE06-D3(BJ)": 1.1}, "dipole_e_Å": 0.0}, {"state": "the path's start", "is": "a minimum", "energy_eV": -0.41, "lengths_Å": {"Si145–Ge12": 3.64, "H146–Si11": 1.8, "Si145–H146": 1.55}}, {"state": "the saddle", "is": "a saddle", "energy_eV": -0.05, "lengths_Å": {"Si145–Ge12": 2.78, "H146–Si11": 1.56, "Si145–H146": 1.84}, "angles_deg": {"H146–Si145–Ge12": 87, "Si145–H146–Si11": 102}, "imaginary_wavenumber_per_cm": 226, "stiff_vibrations_per_cm": [1856, 2164, 2179, 2258], "bonded_neighbours_Å": {"Si11": "H146 1.56, Si27 2.36, Si145 2.65, Ge23 2.38, Ge12 2.54", "Ge12": "Si28 2.44, Si24 2.44, Si11 2.54, Si145 2.78", "Si145": "H148 1.48, H147 1.49, H149 1.49, H146 1.84, Si11 2.65, Ge12 2.78", "H146": "Si11 1.56, Si145 1.84"}, "loewdin_charges_e": {"Si11": 0.18, "Ge12": -0.19, "Si145": 0.61, "H146": -0.02, "mean of all atoms": 0.04}, "gap_eV": {"r²SCAN+rVV10": 0.75, "HSE06-D3(BJ)": 1.13}, "dipole_e_Å": -0.07}, {"state": "the path's end", "is": "a minimum", "energy_eV": -1.91, "lengths_Å": {"Si145–Ge12": 2.37, "H146–Si11": 1.49, "Si145–H146": 4.15}, "stiff_vibrations_per_cm": [2160, 2192, 2215, 2224], "bonded_neighbours_Å": {"Si11": "H146 1.49, Si27 2.35, Ge23 2.39, Ge12 2.44", "Ge12": "Si145 2.37, Si28 2.40, Si24 2.40, Si11 2.44", "Si145": "H148 1.48, H149 1.48, H147 1.49, Ge12 2.37", "H146": "Si11 1.49"}, "loewdin_charges_e": {"Si11": 0.21, "Ge12": -0.08, "Si145": 0.46, "H146": -0.04, "mean of all atoms": 0.04}, "gap_eV": {"r²SCAN+rVV10": 0.73, "HSE06-D3(BJ)": 1.11}, "dipole_e_Å": -0.17}]}, "structures": {"about": "Positions in Å of the reacting groups and the atoms that hold them, with the vacuum along +z. The slab is periodic in its plane, so two bonded atoms may be printed a cell apart. The minima and saddles are r²SCAN+rVV10's.", "the path's start": "Si11 8.63 7.74 14.86; Ge12 11.00 7.69 15.56; Ge23 7.80 5.69 14.00; Si24 11.43 5.86 13.97; Si27 7.85 9.73 13.93; Si28 11.44 9.50 13.95; Si145 8.17 7.77 17.86; H146 7.68 7.85 16.39; H147 8.85 6.46 18.00; H148 9.05 8.93 18.10; H149 6.90 7.84 18.61", "the saddle": "Si11 8.53 7.73 14.95; Ge12 11.01 7.73 15.46; Ge23 7.80 5.67 13.99; Si24 11.42 5.83 13.97; Si27 7.88 9.75 13.93; Si28 11.42 9.57 13.90; Si145 9.17 7.16 17.46; H146 7.89 7.90 16.37; H147 10.14 6.04 17.58; H148 9.53 8.40 18.18; H149 7.91 6.60 18.02", "the path's end": "Si11 8.36 7.74 15.17; Ge12 10.80 7.69 15.21; Ge23 7.81 5.73 14.01; Si24 11.43 5.77 13.90; Si27 7.85 9.69 13.96; Si28 11.43 9.58 13.89; Si145 11.95 7.70 17.29; H146 7.86 7.76 16.58; H147 13.41 7.69 17.00; H148 11.61 8.93 18.05; H149 11.59 6.50 18.08"}, "run_times": ["relaxations with the learned potential PET-MAD and D3(BJ) (144 atoms): 68 s on 8 vCPUs (Intel Xeon).", "r²SCAN+rVV10 relaxation in our DFT code, with the learned potential PET-MAD choosing the steps, 5 runs (144 to 149 atoms): 75 to 335 s each on 16 vCPUs (AMD EPYC).", "r²SCAN+rVV10 single point in our DFT code, with a search for lower electronic states, 8 runs (144 to 149 atoms): 207 to 299 s each on 16 vCPUs (AMD EPYC).", "search for the step's paths with the learned potential PET-MAD and D3(BJ), 2 runs (149 to 163 atoms): 2,285 to 9,300 s each on 16 vCPUs (AMD EPYC, Intel Xeon).", "r²SCAN+rVV10 relaxation of a molecule in our DFT code, with the learned potential PET-MAD choosing the steps (5 atoms): 19 s on 8 vCPUs (AMD EPYC).", "r²SCAN+rVV10 single point of a molecule in our DFT code, with a search for lower electronic states (5 atoms): 20 s on 8 vCPUs (AMD EPYC).", "r²SCAN+rVV10 search for saddles and their ends in our DFT code, with the learned potential PET-MAD choosing the steps (149 atoms): 1,670 s on 16 vCPUs (AMD EPYC).", "rev-vdW-DF2 single point of a molecule in our DFT code, with a search for lower electronic states (5 atoms): 10 s on 8 vCPUs (AMD EPYC).", "RPBE single point of a molecule in our DFT code, with a search for lower electronic states (5 atoms): 6 s on 8 vCPUs (AMD EPYC).", "HSE06-D3(BJ) single point of a molecule in our DFT code, with a search for lower electronic states (5 atoms): 15 s on 8 vCPUs (AMD EPYC).", "rev-vdW-DF2 single point in our DFT code, with a search for lower electronic states (144 atoms): 108 s on 16 vCPUs (AMD EPYC).", "RPBE single point in our DFT code, with a search for lower electronic states (144 atoms): 105 s on 16 vCPUs (AMD EPYC).", "HSE06-D3(BJ) single point in our DFT code, with a search for lower electronic states (144 atoms): 26 s on one H200.", "rev-vdW-DF2 single points on 3 structures in our DFT code, with a search for lower electronic states (149 atoms): 497 s on 16 vCPUs (Intel Xeon).", "RPBE single points on 3 structures in our DFT code, with a search for lower electronic states (149 atoms): 318 s on 16 vCPUs (AMD EPYC).", "HSE06-D3(BJ) single points on 3 structures in our DFT code, with a search for lower electronic states (149 atoms): 82 s on one H200.", "r²SCAN+rVV10 force constants by finite differences in our DFT code, 4 runs (144 to 149 atoms): 808 to 1,283 s each on 16 vCPUs (AMD EPYC).", "r²SCAN+rVV10 force constants by finite differences in our DFT code (5 atoms): 48 s on 8 vCPUs (AMD EPYC)."]}